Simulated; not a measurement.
{"formula": "Co3OF5", "space_group": "Pmn2_1", "property": "a calculation that gave no result", "of": {"calculation": "magnetocrystalline anisotropy", "settings": {"functional": "r2SCAN", "self-consistent": false}}, "method": {"name": "magnetocrystalline anisotropy, for the crystal as relaxed in r²SCAN+U (U = 2.3 eV on Co)", "program": "dft"}, "notes": ["The remaining notes are on the crystal's structure and ground state.", "In our tests on five chlorides and bromides, the gap in r²SCAN with a U was up to 1.5 eV too narrow. We have tested no fluoride, whose gap may be several eV too narrow.", "r²SCAN+U can choose the wrong magnetic order, or give one to a crystal that really has none."], "structure": {"cell": {"a": 9.417, "b": 4.652, "c": 4.616}, "sites": [["Co", "2a", 0, 0.2114, 0], ["Co", "4b", 0.1604, 0.7502, 0.4606], ["O", "2a", 0, 0.9448, 0.2656], ["F", "2a", 0, 0.5249, 0.6867], ["F", "4b", 0.1652, 0.0518, 0.7717], ["F", "4b", 0.1669, 0.4376, 0.161]], "relaxed_in": "r²SCAN+U (U = 2.3 eV on Co)", "starting_structure": "a calculated one from the Materials Project"}, "ground_state": {"method": "r²SCAN+U", "program": "dft", "energy_above_hull_meV_per_atom": 47, "magnetic_order": "antiferromagnetic", "kind_of_order_is_decided_in_this_method": false}, "notes_on_the_results": {"notes": ["The anisotropy is not settled, since the spins' response to spin–orbit coupling comes out unstable. An unstable response may be the method's fault, or the calculated collinear order may be no minimum."]}, "run_times": {"this_calculation": ["r²SCAN single point with force-theorem magnetic anisotropy, stopped by an error, 3 runs (18 atoms, 75 k-points, spin-polarised): 2.3 to 6.1 min each on 16 vCPUs (Intel Xeon), summing to 12 min."]}}